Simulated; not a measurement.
{"formula": "ZrSe3", "space_group": "P2_1/m", "property": "relaxed structure and ground state", "method": {"name": "optB88-vdW", "program": "VASP 6.6.1", "in_general": "The crystal is relaxed with density functional theory in VASP, a plane-wave PAW code, using optB88-vdW, a nonlocal van der Waals functional, with spin. DFT starts from a learned potential's guess (PET-MAD or PET-OMat) where that lies near the starting structure, and from the starting structure too where the guess goes far. A few collinear magnetic orders are tried wherever a moment survives, and the relaxation keeps the starting symmetry unless such an order lowers it. All this is at 0 K, for perfectly ordered crystals, without zero-point energy, spin–orbit coupling or a Hubbard U. VASP gives the energies, forces and stresses, and our own optimiser moves the atoms and the cell, with the stress corrected for the finite cutoff."}, "structure": {"cell": {"a": 5.467, "b": 3.775, "c": 9.545, "beta": 97.3}, "sites": [["Zr", "2e", 0.2154, 0.25, 0.3427], ["Se", "2e", 0.0462, 0.25, 0.826], ["Se", "2e", 0.6092, 0.25, 0.8333], ["Se", "2e", 0.7373, 0.25, 0.4454]], "relaxed_in": "optB88-vdW", "starting_structure": "a measured one from the Crystallography Open Database", "before_relaxation": {"space_group": "P2_1/m", "cell": {"a": 5.41, "b": 3.77, "c": 9.45, "beta": 97.5}, "sites": [["Zr", "2e", 0.215, 0.25, 0.343], ["Se", "2e", 0.045, 0.25, 0.825], ["Se", "2e", 0.612, 0.25, 0.831], ["Se", "2e", 0.736, 0.25, 0.447]]}}, "values": {"volume_Å3_per_atom": 24.42, "density_g_per_cm3": 5.58, "formation_energy_eV_per_atom": -1.104, "band_gap_eV": 0.19, "least_direct_gap_eV": 0.52, "magnetic_order": "none"}, "measured": ["Measured at an unlisted temperature: a = 5.410 Å, b = 3.770 Å, c = 9.450 Å and β = 97.50° (Naturwissenschaften 45, 416, 1958; COD 1538873). The relaxed volume is 2.2% larger. In the measured cell, the relaxed fractional coordinates put every atom within 0.03 Å of its measured place."], "notes_on_the_results": {"notes": ["Relaxed ZrSe₃: space group P2_1/m, 8 atoms in the primitive cell, 24.42 Å³ per atom, 5.58 g/cm³", "Neighbours: Zr has 8 Se at 2.76 to 2.91 Å. Se1 has 1 Se at 2.40 Å and 2 Zr at 2.76 Å. Se2 has 1 Se at 2.40 Å and 2 Zr at 2.78 Å. Se3 has 4 Zr (2 at 2.76, 1 at 2.90 and 1 at 2.91 Å). The shortest Zr–Zr distance is 3.78 Å.", "The strongest bonds, judged by their lengths, form layers, and the shortest contact between those is Se–Se at 3.91 Å.", "Formation energy: −1.104 eV per atom, from hcp Zr (space group P6_3/mmc) and trigonal Se (space group P3_121).", "Magnetism: no moments survive from a start with parallel spins.", "Band gap (optB88-vdW): 0.19 eV, indirect, from Γ to a point near k = (0.5, 0.14, 0). The least direct gap is 0.52 eV, at the zone-boundary point k = (0.5, 0, 0). Here k is in the reciprocal axes of the conventional cell."]}, "run_times": {"this_calculation": ["VASP, optB88-vdW single point, 2 runs (8 atoms): 34 s (24 k-points, spin-polarised, light settings) and 1.8 min (128 k-points) on 16 vCPUs.", "The learned potential PET-OMat, finite-difference Hessian to precondition DFT's relaxation, 2 runs (8 atoms): 12 to 15 s each on 4 vCPUs (AMD EPYC).", "VASP, optB88-vdW relaxation, 2 runs (8 atoms): 3.1 min (120 k-points, 3 steps) and 4.5 min (48 k-points, 7 steps) on 16 vCPUs.", "VASP, optB88-vdW single point with band energies (8 atoms, 120 k-points, bands at 210 k-points): 79 s on 16 vCPUs (AMD EPYC).", "Together these used 3.0 vCPU-hours."]}}